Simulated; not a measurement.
{"formula": "Cu12Sb4S13", "space_group": "I-43m", "property": "electric field gradients and quadrupole couplings", "method": {"name": "r²SCAN", "program": "dft", "known_error": "In our tests on 74 crystals, none a known magnet or with a U, 83 quadrupole couplings lay typically 10% from the measured ones, but small ones can be far off, and in four salts with nearly degenerate d orbitals Fe's Mössbauer splittings were mostly 1.6 to 3 times too large."}, "notes": ["The gradients are for atoms at rest. Vzz is the tensor's principal value of largest size. A coupling is the size of eQVzz/h, for the isotope's tabulated quadrupole moment Q (Stone, IAEA, INDC(NDS)-0833, 2021). A site's number counts its element's sites in the structure's order.", "Spin–orbit coupling is left out, which can move the gradients at and beside Sb. In our tests it moved some heavy elements' by next to nothing, and Bi's in Bi₂Se₃ by over half.", "The gradients are those of the magnetic state, whose order, uneven filling of the orbitals or slight distortion can give a site a gradient or an asymmetry that the structure's symmetry forbids. Where it makes a site's atoms differ, the largest is given. An NQR line leaves out the hyperfine field of that order, which would split it."], "caution": "Some of these results are doubtful; see the notes after them.", "values": {"sites": {"Cu1": {"Vzz_1e21_V_per_m2": -0.08, "asymmetry": 0.0, "Vzz_axis": "along ⟨100⟩", "isotope": "63Cu", "quadrupole_coupling_size_MHz": 0.419, "highest_NQR_line_MHz": 0.21}, "Cu2": {"Vzz_1e21_V_per_m2": 7.5, "asymmetry": 0.15, "Vzz_axis": "along ⟨110⟩", "isotope": "63Cu", "quadrupole_coupling_size_MHz": 39.9, "highest_NQR_line_MHz": 20.0}, "Sb": {"Vzz_1e21_V_per_m2": -23.6, "asymmetry": 0.0, "isotope": "121Sb", "quadrupole_coupling_size_MHz": 310, "highest_NQR_line_MHz": 93.1}, "S1": {"Vzz_1e21_V_per_m2": 0.0}, "S2": {"Vzz_1e21_V_per_m2": 9.31, "asymmetry": 0.09, "isotope": "33S", "quadrupole_coupling_size_MHz": 15.6, "highest_NQR_line_MHz": 7.82}}}, "structure": {"cell": {"a": 10.306}, "sites": [["Cu", "12d", 0.25, 0.5, 0], ["Cu", "12e", 0.2222, 0, 0], ["Sb", "8c", 0.2286, 0.2286, 0.2286], ["S", "2a", 0, 0, 0], ["S", "24g", 0.1163, 0.1163, 0.635]], "relaxed_in": "r²SCAN", "starting_structure": "a measured one from the Crystallography Open Database"}, "ground_state": {"method": "r²SCAN", "program": "dft", "energy_above_hull_meV_per_atom": 12, "magnetic_order": "ferromagnetic"}, "notes_on_the_results": {"notes": ["At Cu1, a coarser mesh of k-points changes the gradient by 30%.", "By Löwdin's projections, Cu1's d orbitals hold 9.72 electrons, and dxy + dx²−y² − (dxz + dyz)/2 − dz² is 0.00, with z along the axis of Vzz; Cu2's d orbitals hold 9.77 electrons, and dxy + dx²−y² − (dxz + dyz)/2 − dz² is −0.05, with z along the axis of Vzz. These counts move charge from anions to cations, so they compare only between sites with like neighbours, and to about 0.03 electron. A positive imbalance makes Vzz more positive, but uneven p orbitals, which aren't counted, often outweigh it.", "At Sb and S2, a coarser mesh of k-points may change the gradient by up to a quarter, or by 0.04 × 10²¹ V/m² where it is small.", "The remaining notes are on the crystal's structure and ground state.", "DFT often gives a metal weak moments that the real one lacks, so this one's may not be real.", "The Cu ions lie on a symmetry axis and, by a rough count from the net moment, may have their d level partly filled. Uniform strains that split it led to no clearly lower state, but no run started from a Jahn–Teller distortion that alternates from ion to ion. So r²SCAN could have missed a gap that needs such a distortion, or an order of the orbitals or charges.", "The ground state's Fermi level lies about 0.2 eV below a gap of about 1.3 eV, with 2 holes between them for every 29 atoms."]}, "run_times": {"this_property": ["r²SCAN single point with electric field gradients, 2 runs (29 atoms, spin-polarised): 61 s (5×5×5 k-mesh) and 74 s (6×6×6 k-mesh) on 16 vCPUs (AMD EPYC).", "r²SCAN single point (29 atoms, 6×6×6 k-mesh, spin-polarised): 2.1 min on 16 vCPUs (AMD EPYC).", "Together these used 70 vCPU-minutes."]}}